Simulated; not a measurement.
{"formula": "V4Mo3Mn", "space_group": "P4/mmm", "property": "magnetic ordering temperature, exchange couplings and magnons", "method": {"name": "r²SCAN linear response, with a classical Monte Carlo", "program": "The DFT code and UppASD 6.0.2"}, "notes": ["The spins are turned slightly, with all the electrons free to relax, and the energy is mapped on E = −Σ J e·e over pairs of unit vectors, so a positive J favours parallel spins.", "The Curie–Weiss temperature is much rougher than an ordering temperature, and can have the wrong sign where couplings compete.", "A coupling's neighbours are the number of such pairs that an atom of its first site has, on average.", "An element's sites are numbered as they come in the structure.", "The remaining notes are on the crystal's structure and ground state.", "r²SCAN can give a metal moments that are too large, or that the real one lacks, and can choose the wrong order."], "caution": "Some of these results are doubtful; see the notes after them.", "structure": {"cell": {"a": 3.047, "c": 12.154}, "sites": [["V", "2g", 0, 0, 0.1264], ["V", "2g", 0, 0, 0.3769], ["Mo", "1c", 0.5, 0.5, 0], ["Mo", "2h", 0.5, 0.5, 0.2527], ["Mn", "1d", 0.5, 0.5, 0.5]], "relaxed_in": "r²SCAN", "starting_structure": "a calculated one from the Alexandria database"}, "values": {"neel_temperature_K": 1260, "mean_field_temperature_K": 2150, "curie_weiss_temperature_K": -2780, "model_keeps_the_order": true, "magnon_bandwidth_meV": 824, "fastest_magnon_speed_km_per_s": 130, "mean_spins_with_what_they_induce_μB": {"V2": 1.09, "Mn": 2.49}, "chief_couplings": [{"pair": "V2–Mn", "distance_Å": 2.62, "neighbours": 4, "spins": "opposed", "J_meV": -103.8}, {"pair": "V2–Mn", "distance_Å": 5.04, "neighbours": 8, "spins": "opposed", "J_meV": -6.3}, {"pair": "V2–V2", "distance_Å": 2.99, "neighbours": 1, "spins": "parallel", "J_meV": -17.7}, {"pair": "V2–V2", "distance_Å": 3.05, "neighbours": 4, "spins": "parallel", "J_meV": -4.9}, {"pair": "V2–V2", "distance_Å": 4.27, "neighbours": 4, "spins": "parallel", "J_meV": -5.3}, {"pair": "V2–V2", "distance_Å": 4.31, "neighbours": 4, "spins": "parallel", "J_meV": 5.4}, {"pair": "V2–V2", "distance_Å": 14.3, "neighbours": 8, "spins": "opposed", "J_meV": 0.6}, {"pair": "Mn–Mn", "distance_Å": 3.05, "neighbours": 4, "spins": "parallel", "J_meV": -17.6}, {"pair": "Mn–Mn", "distance_Å": 4.31, "neighbours": 4, "spins": "parallel", "J_meV": -23.7}]}, "ground_state": {"method": "r²SCAN", "program": "dft", "energy_above_hull_meV_per_atom": 27, "magnetic_order": "antiferromagnetic", "kind_of_order_is_decided_in_this_method": false}, "notes_on_the_results": {"notes": ["In this calculation it is a metal. The moment on Mo2 (0.23 μB) counts as induced, and not as a spin. Induced moments are by Hirshfeld's partitioning.", "All of one atom's couplings add up to: V2 +422, Mn +763 meV. In such a sum each counts as positive where it favours this order. The model fades them out between 12 and 24 Å, and each sum is of the faded ones, though the chief couplings are given whole. In the model, parallel spins lie 618 meV per spin above this order, with the structure held.", "In the model this order is stable against every small turn, so no spiral, canting or other order lies lower.", "In one direction its order has next to no stiffness, since its layers or chains are hardly coupled or since couplings cancel, and a lone layer or chain of such spins never quite orders. So the Monte Carlo's figure is only an estimate: the temperature at which the order spreads across the finite sample that was simulated, or across one of its layers. Whether and where the real crystal orders would depend on its anisotropy and on quantum fluctuations, which are left out.", "The magnons are from linear spin-wave theory without anisotropy. The long waves' speed in the slowest direction couldn't be settled. The higher magnons would be broadened by the electrons' spin flips.", "The response is on a k-mesh of 450 points, with a smearing of 0.1 eV.", "A metal's distant couplings converge slowly. In our test on 142 metals of up to 16 atoms, by the force theorem, a k-mesh 1.5 times as fine, with the couplings faded out by 36 Å, changed the mean-field temperature by a median 1%. It changed those stiffnesses and magnon speeds that we would give as values by a median 3%, and one in ten by over 14%, and it reversed the order's stability against small turns in 9 of the metals.", "The remaining notes are on the crystal's structure and ground state.", "The magnetic order is undecided, since the lowest states are too close to rank with confidence."]}, "run_times": {"this_property": ["r²SCAN single point (16 atoms, 98 k-points, spin-polarised, light settings): 23 s on 4 vCPUs (AMD EPYC).", "r²SCAN single point with exchange couplings (16 atoms, 450 k-points, spin-polarised): 56 min on 16 vCPUs (Intel Xeon).", "UppASD, classical Heisenberg Monte Carlo temperature scan with the model's ground state and spin waves (6 spins and 4,470 couplings per cell, supercells of some thousands of spins): 14 min on 4 vCPUs (Intel Xeon).", "Together these used 16 vCPU-hours."]}}